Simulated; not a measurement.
{"formula": "CeVSb3", "space_group": "Pbcm", "property": "magnetic ground state among collinear orders", "method": {"name": "r²SCAN+rVV10", "program": "dft", "known_error": "On compounds of Ce, Yb and the actinides in our tests, it told rightly whether a magnet has a net moment or is an antiferromagnet in 29 of 41, and gave moments to 30 of 43 that have no magnetic order. Its competing phases and elements may have used any of our builds. Put on one zero, their energies agreed within 0.13 meV per atom in nine of ten, but about one magnetic run in fifty ended in another state."}, "notes": ["The moments are spins alone, and a site's is that within a sphere whose radius is about 0.4 of its atom's shortest bond.", "The values with spin–orbit coupling rest on a further run, with no atom moved and the spins started along c. All the others leave it out. A small change in Ce's spin doesn't show that the coupling matters little.", "The polarisation is averaged over about 0.1 eV.", "Moments that are too large can reverse the polarisation's sign, as they do in iron.", "r²SCAN leaves the 4f electron of trivalent Ce at the Fermi level, which can make an insulator a metal. A partly filled 4f shell has several states in r²SCAN, and a calculation can end in one that is up to 0.1 eV per atom above the lowest.", "In our tests, without rVV10, r²SCAN made most magnetic metals' net moments too large, a few by over half. A weak moment can be several times too large, and even a large one may not be real.", "The moment on Ce is the spin alone, without the orbital moment, which opposes the spin and is usually larger."], "caution": "Some of these results are doubtful; see the notes after them.", "structure": {"cell": {"a": 13.117, "b": 6.287, "c": 6.096}, "sites": [["Ce", "4d", 0.1907, 0.0012, 0.25], ["V", "4c", 0.5981, 0.25, 0], ["Sb", "4c", 0.9985, 0.25, 0], ["Sb", "4d", 0.278, 0.4894, 0.25], ["Sb", "4d", 0.4362, 0.1064, 0.25]], "relaxed_in": "r²SCAN+rVV10", "starting_structure": "a calculated one from the Open Quantum Materials Database"}, "values": {"magnetic_order": "ferrimagnetic", "kind_of_order_is_decided_in_this_method": false, "net_moment_μB_per_formula_unit": 0.45, "magnetisation_T": 0.041, "site_moments_μB": {"Ce": [0.93, -0.93], "V": [2.0, -2.04]}, "spin_polarisation_at_fermi_level_percent": 14, "with_spin_orbit": {"sizes_of_spin_moments_μB": {"Ce": 0.9, "V": 2.01}, "net_spin_moment_μB_per_formula_unit": 0.43}, "without_it_on_the_same_k_points": {"sizes_of_spin_moments_μB": {"Ce": 0.92, "V": 2.01}, "net_spin_moment_μB_per_formula_unit": 0.44}, "list_of_orders": [{"order": "the ground state's order (spins opposed in all of the V–V pairs at 3.10 Å, none at 3.94 Å, half of the Ce–Ce pairs at 4.37 Å and half at 5.91 Å)", "energy_meV_per_magnetic_atom": -37}, {"order": "spins opposed in all of the V–V pairs at 3.10 Å, none at 3.94 Å, none of the Ce–Ce pairs at 4.37 Å and none at 5.91 Å", "energy_meV_per_magnetic_atom": -36}, {"order": "spins opposed in all of the V–V pairs at 3.10 Å, none at 3.94 Å, all of the Ce–Ce pairs at 4.37 Å and half at 5.91 Å", "energy_meV_per_magnetic_atom": -36}, {"order": "parallel spins", "energy_meV_per_magnetic_atom": 0}]}, "measured": ["Measured: saturation moment per atom 0.36 μB."], "ground_state": {"method": "r²SCAN+rVV10", "program": "dft", "energy_above_hull_meV_per_atom": 0}, "notes_on_the_results": {"notes": ["By their coarse meshes of k-points, the list's energies can be several meV off.", "The magnetic order is undecided, since the lowest states are too close to rank with confidence. One of them has opposed spins and no net moment, and the values are for another. V spins are opposed in all of the V–V pairs at 3.05 Å and in none at 4.06 Å. Ce spins are opposed in half of the Ce–Ce pairs at 4.37 Å and in half at 4.39 Å.", "This is the lowest state found from 43 collinear starts. The list's distances and energies, per Ce or V atom, are from rougher runs with fewer k-points, on the structure to which parallel spins first relaxed. With the two compared states relaxed and with the full k-points, this state lies 40 meV per Ce or V atom below parallel spins. The list leaves out further states, from −36 up.", "Parallel spins gain 12.7 meV per Ce or V atom by a distortion that changes the crystal's symmetry, to which an opposed order led, and the comparison allows for that. Much of that gain may come from another filling of the f orbitals, and not from the atoms' moves."]}}